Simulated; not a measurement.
{"formula": "TlOsHCl6", "space_group": "Cm", "property": "magnetic ground state among collinear orders", "method": {"name": "r²SCAN+rVV10", "program": "dft", "known_error": "On insulators without a U in our tests, it told rightly whether a magnet has a net moment or is an antiferromagnet in 124 of 135, missed measured ordered moments by 0.4 μB on average, and gave an order to 9 of 22 that really have none. Its competing phases and elements may have used any of our builds. Put on one zero, their energies agreed within 0.13 meV per atom in nine of ten, but about one magnetic run in fifty ended in another state."}, "notes": ["The moments are spins alone, and a site's is that within a sphere whose radius is about 0.4 of its atom's shortest bond. That holds only a third to three quarters of a 4d or 5d ion's spin.", "A label such as Cl3 counts that element's sites, in the structure's order.", "The values with spin–orbit coupling rest on a further run, with no atom moved and the spins started along c. All the others leave it out.", "Without a U, the gap in r²SCAN+rVV10 of a compound with moments on an open d shell can be several times too narrow.", "The magnetic orders were compared without spin–orbit coupling, which is strong on Os, and can change which is lowest."], "caution": "Some of these results are doubtful; see the notes after them.", "values": {"magnetic_order": "antiferromagnetic", "kind_of_order_is_decided_in_this_method": true, "net_moment_μB_per_formula_unit": 0.0, "site_moments_μB": {"Os": [1.14, -1.14], "Cl3": [0.07, -0.07], "Cl4": [0.07, -0.07]}, "with_spin_orbit": {"sizes_of_spin_moments_μB": {"Os": 1.08}}, "without_it_on_the_same_k_points": {"sizes_of_spin_moments_μB": {"Os": 1.14}}, "list_of_orders": [{"order": "the ground state's order (spins opposed in all of the Os–Os pairs at 5.99 Å and half at 6.60 Å)", "energy_meV_per_magnetic_atom": -10.8}, {"order": "spins opposed in none of the Os–Os pairs at 5.99 Å and half at 6.60 Å", "energy_meV_per_magnetic_atom": -7.5}, {"order": "spins opposed in all of the Os–Os pairs at 5.99 Å and all at 6.60 Å", "energy_meV_per_magnetic_atom": -6.2}, {"order": "spins opposed in all of the Os–Os pairs at 5.99 Å and none at 6.60 Å", "energy_meV_per_magnetic_atom": -3.5}, {"order": "parallel spins", "energy_meV_per_magnetic_atom": 0}]}, "structure": {"cell": {"a": 11.276, "b": 6.862, "c": 5.982, "beta": 98.6}, "sites": [["Tl", "2a", 0, 0, 0], ["Os", "2a", 0.3855, 0, 0.2731], ["H", "2a", 0.3751, 0, 0.7601], ["Cl", "2a", 0.2751, 0, 0.5789], ["Cl", "2a", 0.4948, 0, 0.9687], ["Cl", "4b", 0.0102, 0.2581, 0.4486], ["Cl", "4b", 0.2603, 0.2401, 0.0938]], "relaxed_in": "r²SCAN+rVV10", "starting_structure": "a calculated one from the Alexandria database"}, "ground_state": {"method": "r²SCAN+rVV10", "program": "dft", "energy_above_hull_meV_per_atom": 55}, "notes_on_the_results": {"notes": ["By their coarse meshes of k-points, the list's energies can be several meV off.", "The crystal's relaxation began in space group P1 with 9 atoms in the primitive cell, and ended within 0.03 Å of the higher symmetry of space group Cm.", "Spins are opposed in all of the Os–Os pairs at 5.98 Å and in half at 6.60 Å. The spins form alternating (−1 1 1) layers, 4.3 Å apart.", "This is the lowest state found from 11 collinear starts. The list's distances and energies, per Os, are from rougher runs with fewer k-points, on the structure relaxed from parallel spins. With the two compared states relaxed and with the full k-points, this state lies 10.9 meV per Os below parallel spins. The list leaves out further states, from −2.6 up."]}}